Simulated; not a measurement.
{"formula": "RbTlTeCl6", "space_group": "P-31c", "property": "orbital make-up of the electronic states", "method": {"name": "r²SCAN+rVV10, with Löwdin's projections of the states", "program": "our DFT code", "known_error": "In our tests on 61 crystals, our DFT code and VASP agreed within 0.05 eV on a centre and 1 point on a share nine times in ten, but another choice of orbitals often changes a share by 10 to 60% of itself, and typically moves a centre by 0.1 eV, or by 0.3 for an early metal's d and 0.7 for a metal's p."}, "notes": ["Our DFT code projects the states on free atoms' orbitals, made orthogonal by Löwdin's method, and our own script averages over energy, so counts and shares are approximate.", "A shell's centre is the mean energy of the middle 80% of its filled states, over all its element's atoms, and its marks are the means around their 10% and 90% points. Its count includes its share of the bonds, so a formally empty shell has one too.", "Energies are from the valence-band top, and states are counted down to −17 eV. A shell may have gaps between its marks, so its centre is a mean and needn't be a level. Weight in a distant band can pull a mark far out, and the centre too.", "The shares of the highest filled and the lowest empty state are means over any states that are degenerate with them. Those within 0.3 eV can differ, since a flatter band nearby can outweigh that state.", "The rest of the states lies in shells that aren't named, such as most elements' outer s, or in no orbital, as between the atoms. Most metals' empty p shells aren't projected on, so their neighbours' counts and shares take in part of that weight.", "These states are calculated without spin–orbit coupling, which would split Rb 4p, Te 5p and Tl 6p.", "The remaining notes are on the crystal's structure and ground state.", "Without spin–orbit coupling, the gap in r²SCAN+rVV10 of a halide of Tl or Pb is typically about 10% too narrow.", "With spin–orbit coupling a gap in r²SCAN+rVV10 is usually too narrow, so it needn't be nearer the real one than the gap without."], "structure": {"cell": {"a": 7.832, "c": 11.205}, "sites": [["Rb", "2c", "1/3", "2/3", 0.25], ["Tl", "2b", 0, 0, 0], ["Te", "2d", "2/3", "1/3", 0.25], ["Cl", "12i", 0.0695, 0.3949, 0.6199]], "relaxed_in": "r²SCAN+rVV10", "starting_structure": "a calculated one from the Alexandria database"}, "values": {"filled_shells": {"Rb 4p": {"electrons_per_atom": 6.0, "centre_eV": -9.61, "lower_mark_eV": -9.7, "upper_mark_eV": -9.6}, "Tl 6s": {"electrons_per_atom": 2.0, "centre_eV": -3.58, "lower_mark_eV": -5.5, "upper_mark_eV": -1.0}, "Tl 6p": {"electrons_per_atom": 0.7, "centre_eV": null, "lower_mark_eV": null, "upper_mark_eV": -1.7}, "Te 5s": {"electrons_per_atom": 2.0, "centre_eV": -10.92, "lower_mark_eV": -16.0, "upper_mark_eV": -0.8}, "Te 5p": {"electrons_per_atom": 2.6, "centre_eV": null, "lower_mark_eV": null, "upper_mark_eV": -4.5}, "Cl 3p": {"electrons_per_atom": 5.5, "centre_eV": -2.36, "lower_mark_eV": -4.6, "upper_mark_eV": -1.2}}, "shares_within_0.3_eV_of_the_valence_band_top_percent": {"Cl 3p": 70, "Tl 6s": 15, "Te 5s": 13, "Tl 6p": 1, "Te 5p": 1, "the rest": 1}, "shares_within_0.3_eV_of_the_conduction_band_bottom_percent": {"Te 5p": 47, "Cl 3p": 30, "Tl 6p": 13, "the rest": 10}, "shares_of_the_highest_filled_state_percent": {"Cl 3p": 69, "Tl 6s": 17, "Te 5s": 13}, "shares_of_the_lowest_empty_state_percent": {"Te 5p": 45, "Cl 3p": 25, "Tl 6p": 20, "the rest": 10}}, "ground_state": {"method": "r²SCAN+rVV10", "program": "our DFT code", "energy_above_hull_meV_per_atom": 73, "magnetic_order": "none"}, "notes_on_the_results": {"notes": ["Part of Tl 6p lies far down, among the s bands, which pull its lower mark down to −15.1 eV, and can pull its centre too, which comes out at −5.64 eV, so neither is given as a value.", "Part of Te 5p lies far down, among the s bands, which pull its lower mark down to −14.9 eV, and can pull its centre too, which comes out at −6.17 eV, so neither is given as a value.", "The highest energy at which Rb 4p holds most of the states is −9.58 eV, and the next band begins 3.85 eV above that."]}, "run_times": {"this_property": ["Our DFT code, r²SCAN+rVV10 single point with density of states (18 atoms, 48 k-points, 320-point k-mesh for the density of states): 28 s on 16 vCPUs (Intel Xeon)."]}}